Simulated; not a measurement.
{"formula": "Rb2BaSnTe4", "space_group": "I-42m", "property": "refractive index and optical absorption", "method": {"name": "r²SCAN+rVV10 by independent particles, moved to HSE06's gap, without excitons, local fields, phonons or spin–orbit coupling", "program": "dft", "known_error": "In our tests on 54 crystals with direct gaps over 1.2 eV, it missed the refractive index measured below the gap by 3% on average, while Abbe numbers were about a quarter too high, and absorption near the edge was often only half the measured."}, "notes": ["If p, d or f levels of Te form a band edge, spin–orbit coupling mixes them, which can brighten a weak or forbidden transition, though not one that parity forbids.", "The onsets share the error of HSE06's gap. In our tests on 150 semiconductors to which it gave 1 to 4 eV, HSE06 missed the measured gap by 0.3 eV on average, and was up to about 1 eV too narrow in ionic ones.", "Coordinates of k are in the reciprocal axes of the conventional cell.", "The remaining notes are on the crystal's structure and ground state.", "The gap in r²SCAN+rVV10 is typically 20 to 30% too narrow, by our tests.", "With spin–orbit coupling a gap in r²SCAN+rVV10 is usually too narrow, so it needn't be nearer the real one than the gap without."], "caution": "Some of these results are doubtful; see the notes after them.", "structure": {"cell": {"a": 8.662, "c": 8.339}, "sites": [["Rb", "4c", 0, 0.5, 0], ["Ba", "2a", 0, 0, 0], ["Sn", "2b", 0, 0, 0.5], ["Te", "8i", 0.1858, 0.1858, 0.3053]], "relaxed_in": "r²SCAN+rVV10", "starting_structure": "a calculated one, made by putting other elements into a structure from the Materials Project or the Crystallography Open Database and relaxing it with the learned potential PET-OMat"}, "values": {"refractive_index_at_long_wavelengths": 2.49, "electronic_permittivity": 6.19, "refractive_index_at_589_nm": 2.89, "refractive_index_at_589_nm_by_polarisation": {"across c": 2.86, "along c": 2.94}, "birefringence_at_long_wavelengths": 0.072, "birefringence_at_589_nm": 0.084, "abbe_number": null, "onset_of_direct_absorption_at_1_per_μm_eV": 2.38, "onset_above_band_gap_eV": 0.61, "onset_of_direct_absorption_at_10_per_μm_eV": 2.56, "direct_absorption_at_589_nm_per_μm": 0.13, "efficiency_of_an_ideal_solar_cell_0.5_μm_thick_by_direct_absorption_percent": 12.4}, "ground_state": {"method": "r²SCAN+rVV10", "program": "dft", "energy_above_hull_meV_per_atom": 12, "magnetic_order": "none"}, "notes_on_the_results": {"notes": ["Every transition is moved up by 0.46 eV, which makes the least direct gap 1.77 eV, as in HSE06. That is also its band gap.", "The transition across r²SCAN+rVV10's least direct gap, at the zone-boundary point k = (1, 0, 0), is forbidden or nearly so: its Kane energy 2|p|²/m is under 0.01 eV. The first transition at that point whose mean Kane energy is 1 eV or more lies 1.79 eV higher.", "Direct absorption that is under 1 per μm, but can still matter in a thick piece, begins at the least direct gap of 1.77 eV.", "The polarisations' onsets lie close together: their spread, from where one reaches 1 per μm to where all do, is 0.02 eV.", "Up to 9 eV, the mean ε₂, smoothed by 0.1 eV, has peaks of 8.8 at 2.8 eV, 12 at 4.9 eV and 5.5 at 7.0 eV.", "Light of 589 nm lies above the direct gap, so the index there is the real part of a complex one, which we haven't tested and which can change fast with the wavelength. The mean index rises by 0.9962 from 656 to 486 nm, for an Abbe number of 1.9, which doesn't count, since the crystal absorbs at or near those wavelengths.", "Sunlight (AM1.5G) offers 20.5 mA/cm² above the band gap of 1.77 eV, of which a film 500 nm thick on a mirror, with no reflection at its front, absorbs 9.3. With only the radiative loss of a perfect absorber with that gap, a film's efficiency would be 12.4%.", "Spin–orbit coupling, which is left out, narrows the least direct gap by 0.07 eV, and may move the onsets by as much."]}, "run_times": {"this_property": ["HSE06 single point with band energies (8 atoms, 4×4×4 k-mesh, bands at 1 k-point): 29 s on 16 vCPUs (Intel Xeon).", "r²SCAN+rVV10 single point with independent-particle optics (8 atoms, 4×4×4 k-mesh, 111 bands, k·p interpolation between the k-points): 58 s on 4 vCPUs (Intel Xeon).", "r²SCAN+rVV10 single point with independent-particle optics (8 atoms, 4×4×4 k-mesh, 1 k-point for the optics, 20 empty bands): 36 s on 4 vCPUs (Intel Xeon).", "Together these used 14 vCPU-minutes."]}}